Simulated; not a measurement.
{"material": "amorphous SiO₂/largely crystalline HfO₂ with an oxide layer of 75% Ag and 25% Be", "family": "dipole layers between amorphous silica and largely crystalline hafnia", "design": {"dopant": "Be", "codopant": "Ag", "share": 75}, "added_cations_1e14_per_cm2": {"Ag": 5.44, "Be": 1.81}, "method": "Learned potentials made this structure. NEP89 quenched the two films, and PET-MAD relaxed them, and then, with every mass set to 25 u, melted the middle of the stack at 5000 K, held it at 3200 K for 4.5 ps, cooled it to 1400 K in 9 ps and then to 100 K, and relaxed it. r²SCAN at 500 eV (PAW, Γ point, dipole correction) then relaxed it for up to 12 steps, towards 0.12 eV/Å. Atoms tagged 0 stayed where the potentials put them, and those tagged 2 moved as one body. The undoped stacks' and crystalline oxides' values were calculated beforehand in the DFT code, with the same PAW files. A threshold shift is the vacuum step of a blank, which is the same stack with a layer of HfO₂, less this stack's.", "check_against_measurements": "This method missed its check: for six elements, differences between mean shifts were 0.32 V off, where 0.25 was allowed and predicting no change gives 0.44. That supports a large change's direction, and not its size. The other quantities are unchecked. No measured shift was compared for Ag. No measured shift was compared for Be.", "limits": "There is no silicon channel, gate metal or fixed charge, and the layer was put at the interface by hand. The potentials have no explicit long-range electrostatics. PET-MAD's energies favour large dipoles more than r²SCAN's do, so it probably exaggerates differences between layers. The slab's free faces can set its gap. The melt's height is fixed by an assumed volume for each oxide, which the added thickness mostly repeats.", "note": "This is one small glass. Its step scatters from glass to glass by 0.6 to 1.2 V, depending on the layer, so only the mean of many is a prediction. A state's shares are as the DFT code divides it among the atoms, and another division would give other shares.", "zero_of_the_shifts": "The blank only adds HfO₂ to HfO₂, which should shift nothing, yet its vacuum step lies 0.26 ± 0.05 V from that of the stack with no layer, for an unknown cause. So the zero of these shifts is unsure by about that much, and those from the blank were mostly more negative than the measured ones.", "threshold_shift_of_all_cells_V": {"mean": -0.872, "standard_error": 0.078, "cells": 122, "mean_from_the_stack_with_no_layer": -0.612}, "r2SCAN": {"vacuum_step_hafnia_less_silica_eV": 0.434, "slab_gap_eV": 2.178, "highest_filled_state_shares": {"Si": 0.0, "O": 0.41, "Hf": 0.03, "Ag": 0.54, "Be": 0.01}, "lowest_empty_state_shares": {"Si": 0.09, "O": 0.51, "Hf": 0.01, "Ag": 0.38, "Be": 0.01}, "threshold_shift_V": -1.827, "largest_force_left_eV_per_angstrom": 0.091, "dopants": {"Ag": {"effective_coordination_number": 2.76, "oxygen_bond_angstrom": 2.23, "share_of_its_oxygens_on_Si": 0.44, "share_of_its_oxygens_on_Hf": 0.56}, "Be": {"effective_coordination_number": 2.93, "oxygen_bond_angstrom": 1.535, "share_of_its_oxygens_on_Si": 0.5, "share_of_its_oxygens_on_Hf": 0.5}}, "Si_O_Si_bridges": 45, "oxygens_on_one_Si": 6, "O_O_bonds": 0}, "structure_from_the_learned_potentials": {"cell_angstrom": [10.5, 10.5, 28.0], "elements": "Si O O O O O O O O O Si Si O Si O O O O O Si O O Si Si Si O O Si O O O O O Si Si Si Si O O O Si O Si O O Si O Si O O O O O O O Si Si O O Si O Si Si O O Si O O O O O Si Hf Hf O Hf Hf O O O Hf O Hf O O O O O O O O O O O Hf Hf O O O O O O O O O O O Hf O O O Hf O Hf Hf O Hf O O Hf O Hf Hf O O Hf O O Hf O O Hf Hf O Hf O O O Hf O Hf O O Hf Ag O Ag O Ag O Be Ag O Ag Be O Ag", "tags": "0100100000001111101000011001101000111101010101101010101100100110000111101112121222122222222111221122211212211212121112121222111221112121111212211111111111111", "positions_angstrom": [[1.001, 0.464, 6.072], [0.932, 9.815, 10.142], [0.733, 9.462, 5.446], [10.414, 1.648, 5.731], [2.829, 8.152, 10.955], [9.079, 9.995, 8.41], [3.467, 5.588, 7.284], [7.79, 6.24, 5.084], [2.524, 7.428, 5.459], [0.857, 7.606, 7.397], [3.625, 1.691, 6.536], [9.263, 5.832, 5.667], [8.546, 1.614, 12.422], [4.112, 9.075, 11.191], [5.076, 3.8, 14.038], [7.367, 4.018, 11.958], [7.461, 6.599, 11.433], [1.061, 4.887, 7.634], [1.337, 0.589, 12.514], [0.24, 6.236, 8.027], [2.949, 3.075, 7.023], [9.174, 3.035, 7.764], [0.988, 7.881, 5.795], [8.13, 5.16, 11.127], [3.532, 2.769, 10.324], [4.939, 6.402, 5.136], [7.831, 2.153, 5.706], [2.78, 0.267, 13.355], [9.65, 5.228, 11.64], [4.55, 7.909, 7.216], [4.836, 2.013, 9.75], [6.599, 3.22, 7.764], [0.977, 0.293, 7.678], [2.572, 4.368, 7.897], [7.392, 2.406, 11.647], [10.483, 0.094, 8.932], [0.447, 6.101, 11.228], [7.469, 8.976, 10.247], [10.41, 6.859, 5.074], [5.38, 8.222, 11.779], [3.802, 6.824, 6.251], [7.658, 2.344, 10.013], [9.294, 2.764, 6.14], [8.068, 4.813, 9.519], [5.089, 1.95, 5.868], [6.562, 7.741, 10.792], [3.024, 4.032, 9.417], [7.906, 3.385, 8.741], [2.369, 1.659, 10.369], [3.947, 0.714, 7.769], [3.788, 10.249, 12.207], [9.305, 6.053, 7.291], [10.364, 1.348, 10.004], [6.349, 5.993, 7.246], [1.762, 5.384, 11.743], [4.67, 2.638, 13.036], [7.565, 9.588, 8.74], [6.233, 4.165, 5.309], [0.328, 6.356, 9.606], [6.339, 5.727, 5.639], [6.504, 0.295, 8.514], [4.984, 0.589, 8.979], [1.124, 0.844, 10.943], [2.498, 0.951, 5.624], [7.126, 8.416, 7.721], [6.422, 2.822, 6.177], [9.533, 4.225, 5.415], [0.305, 7.671, 11.707], [5.716, 7.086, 9.535], [3.864, 3.355, 11.778], [4.57, 9.785, 9.816], [5.906, 7.376, 7.951], [1.89, 3.068, 18.787], [8.976, 3.188, 18.641], [0.627, 6.954, 15.751], [8.808, 7.073, 22.497], [5.272, 3.014, 18.755], [1.804, 8.328, 20.913], [3.477, 9.324, 19.302], [1.807, 0.353, 21.107], [3.557, 9.74, 21.396], [5.307, 8.328, 20.914], [8.432, 1.055, 14.366], [0.06, 5.924, 22.92], [3.557, 3.117, 22.868], [8.807, 5.601, 21.111], [0.057, 8.363, 22.869], [5.305, 3.077, 20.911], [7.053, 3.116, 22.867], [7.056, 8.366, 22.872], [3.558, 0.676, 22.921], [5.968, 1.328, 18.149], [3.581, 4.326, 19.268], [7.496, 9.901, 14.433], [3.557, 4.488, 21.396], [0.057, 9.738, 21.399], [0.39, 1.942, 18.197], [3.482, 6.348, 15.508], [0.058, 3.115, 22.866], [7.056, 0.676, 22.926], [1.807, 3.078, 20.911], [4.547, 6.623, 18.694], [7.126, 3.874, 19.204], [3.558, 5.926, 22.924], [1.876, 4.418, 17.224], [8.806, 8.328, 20.914], [5.309, 0.352, 21.107], [8.651, 8.253, 18.75], [9.201, 4.446, 17.111], [5.306, 5.602, 21.108], [10.484, 9.656, 19.275], [7.056, 9.738, 21.401], [3.447, 2.001, 18.314], [1.808, 7.073, 22.495], [3.669, 5.506, 17.385], [7.329, 5.826, 14.952], [0.248, 5.672, 17.32], [8.806, 0.352, 21.112], [7.036, 7.341, 18.232], [5.308, 1.823, 22.495], [10.089, 0.81, 15.387], [8.807, 1.824, 22.496], [5.306, 7.073, 22.497], [7.055, 5.927, 22.921], [2.53, 9.629, 14.442], [10.237, 0.242, 17.252], [10.327, 7.085, 18.667], [0.058, 0.676, 22.922], [1.808, 1.825, 22.494], [0.118, 4.335, 19.286], [7.078, 9.71, 19.247], [1.637, 8.5, 18.863], [7.056, 4.489, 21.396], [4.321, 8.656, 16.765], [0.058, 4.489, 21.396], [3.572, 1.637, 13.772], [5.251, 4.203, 17.03], [8.54, 1.261, 18.078], [5.307, 8.35, 18.644], [1.81, 5.603, 21.104], [6.505, 4.221, 15.382], [3.553, 8.367, 22.866], [8.806, 3.077, 20.912], [2.437, 8.097, 15.839], [3.824, 5.938, 10.868], [2.2, 6.994, 17.694], [8.124, 7.708, 15.463], [8.96, 9.189, 17.052], [3.964, 0.298, 17.155], [7.517, 2.554, 15.205], [1.353, 8.477, 10.935], [0.006, 7.425, 13.836], [1.475, 9.508, 17.087], [5.84, 9.333, 15.478], [7.22, 0.577, 18.454], [5.959, 1.902, 12.317], [2.677, 5.71, 13.649]]}, "structure_after_r2SCAN": {"cell_angstrom": [10.5, 10.5, 28.0], "elements": "Si O O O O O O O O O Si Si O Si O O O O O Si O O Si Si Si O O Si O O O O O Si Si Si Si O O O Si O Si O O Si O Si O O O O O O O Si Si O O Si O Si Si O O Si O O O O O Si Hf Hf O Hf Hf O O O Hf O Hf O O O O O O O O O O O Hf Hf O O O O O O O O O O O Hf O O O Hf O Hf Hf O Hf O O Hf O Hf Hf O O Hf O O Hf O O Hf Hf O Hf O O O Hf O Hf O O Hf Ag O Ag O Ag O Be Ag O Ag Be O Ag", "tags": "0100100000001111101000011001101000111101010101101010101100100110000111101112121222122222222111221122211212211212121112121222111221112121111212211111111111111", "positions_angstrom": [[1.001, 0.464, 6.072], [0.918, 9.898, 10.162], [0.733, 9.462, 5.446], [10.414, 1.648, 5.731], [2.787, 8.236, 11.029], [9.079, 9.995, 8.41], [3.467, 5.588, 7.284], [7.79, 6.24, 5.084], [2.524, 7.428, 5.459], [0.857, 7.606, 7.397], [3.625, 1.691, 6.536], [9.263, 5.832, 5.667], [8.574, 1.805, 12.428], [4.071, 9.164, 11.229], [5.05, 4.021, 13.987], [7.272, 4.121, 11.888], [7.442, 6.664, 11.395], [1.061, 4.887, 7.634], [1.313, 0.808, 12.472], [0.24, 6.236, 8.027], [2.949, 3.075, 7.023], [9.174, 3.035, 7.764], [0.988, 7.881, 5.795], [8.098, 5.225, 11.082], [3.55, 2.828, 10.3], [4.939, 6.402, 5.136], [7.831, 2.153, 5.706], [2.75, 0.477, 13.31], [9.605, 5.277, 11.627], [4.55, 7.909, 7.216], [4.839, 2.038, 9.733], [6.599, 3.22, 7.764], [0.977, 0.293, 7.678], [2.572, 4.368, 7.897], [7.373, 2.504, 11.65], [10.472, 0.126, 8.931], [0.398, 6.167, 11.245], [7.441, 9.021, 10.254], [10.41, 6.859, 5.074], [5.337, 8.282, 11.789], [3.802, 6.824, 6.251], [7.643, 2.371, 10.015], [9.294, 2.764, 6.14], [8.067, 4.836, 9.478], [5.089, 1.95, 5.868], [6.514, 7.798, 10.795], [3.05, 4.098, 9.408], [7.906, 3.385, 8.741], [2.354, 1.753, 10.295], [3.947, 0.714, 7.769], [3.754, 10.398, 12.177], [9.305, 6.053, 7.291], [10.345, 1.427, 9.936], [6.349, 5.993, 7.246], [1.697, 5.468, 11.822], [4.681, 2.812, 13.032], [7.565, 9.588, 8.74], [6.233, 4.165, 5.309], [0.32, 6.363, 9.604], [6.339, 5.727, 5.639], [6.504, 0.295, 8.514], [4.984, 0.604, 8.984], [1.103, 0.974, 10.901], [2.498, 0.951, 5.624], [7.126, 8.416, 7.721], [6.422, 2.822, 6.177], [9.533, 4.225, 5.415], [0.23, 7.742, 11.676], [5.692, 7.128, 9.532], [3.891, 3.466, 11.725], [4.552, 9.816, 9.831], [5.906, 7.376, 7.951], [1.836, 3.504, 18.787], [8.915, 3.631, 18.642], [0.58, 7.314, 15.739], [8.749, 7.558, 22.487], [5.221, 3.464, 18.756], [1.745, 8.812, 20.903], [3.418, 9.785, 19.28], [1.748, 0.837, 21.098], [3.498, 10.224, 21.387], [5.248, 8.812, 20.905], [8.403, 1.419, 14.41], [0.001, 6.408, 22.911], [3.498, 3.601, 22.858], [8.748, 6.085, 21.101], [-0.002, 8.848, 22.86], [5.246, 3.561, 20.902], [6.994, 3.6, 22.857], [6.997, 8.85, 22.862], [3.499, 1.161, 22.911], [5.932, 1.812, 18.083], [3.521, 4.788, 19.249], [7.401, 10.314, 14.498], [3.498, 4.973, 21.386], [-0.002, 10.223, 21.389], [0.333, 2.4, 18.175], [3.41, 6.728, 15.5], [-0.001, 3.6, 22.856], [6.997, 1.161, 22.916], [1.748, 3.563, 20.902], [4.523, 7.067, 18.676], [7.067, 4.331, 19.19], [3.499, 6.41, 22.914], [1.818, 4.836, 17.214], [8.747, 8.812, 20.905], [5.25, 0.836, 21.097], [8.595, 8.721, 18.757], [9.129, 4.886, 17.109], [5.247, 6.087, 21.098], [10.436, 10.129, 19.262], [6.998, 10.223, 21.391], [3.392, 2.425, 18.372], [1.75, 7.557, 22.485], [3.616, 5.929, 17.412], [7.226, 6.204, 14.865], [0.19, 6.086, 17.366], [8.747, 0.836, 21.102], [6.99, 7.809, 18.232], [5.249, 2.308, 22.485], [10.076, 1.211, 15.385], [8.748, 2.308, 22.486], [5.248, 7.558, 22.487], [6.996, 6.411, 22.911], [2.435, 9.855, 14.377], [10.197, 0.675, 17.267], [10.263, 7.555, 18.659], [-0.001, 1.16, 22.912], [1.749, 2.31, 22.485], [0.061, 4.807, 19.266], [7.015, 10.193, 19.231], [1.581, 8.951, 18.857], [6.997, 4.974, 21.386], [4.226, 9.056, 16.765], [-0.001, 4.973, 21.386], [3.559, 1.823, 13.738], [5.183, 4.619, 16.998], [8.491, 1.708, 18.064], [5.242, 8.803, 18.646], [1.751, 6.088, 21.095], [6.432, 4.593, 15.356], [3.494, 8.851, 22.857], [8.747, 3.562, 20.903], [2.359, 8.459, 15.864], [3.83, 5.977, 11.176], [2.135, 7.399, 17.732], [8.034, 8.013, 15.622], [8.897, 9.637, 17.038], [3.946, 0.786, 17.072], [7.517, 2.988, 15.143], [1.313, 8.559, 10.985], [-0.223, 7.638, 13.835], [1.421, 9.924, 17.069], [5.763, 9.712, 15.514], [7.162, 1.029, 18.408], [5.951, 2.013, 12.343], [2.524, 5.969, 13.742]]}, "run_times": ["melt and quench of 2 cells with the learned potential PET-MAD, 64 runs (157 atoms): 2,013 to 5,368 s each on 4 vCPUs (AMD EPYC, Intel Xeon).", "r²SCAN relaxation, 124 runs (157 atoms): 107 to 749 s each on 16 vCPUs (AMD EPYC, Intel Xeon).", "HSE06 single point, 4 runs (157 atoms): 592 to 692 s each on 16 vCPUs (AMD EPYC)."]}